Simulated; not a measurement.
{"formula": "Ba4P2S", "space_group": "Fd-3m", "property": "infrared spectrum", "method": {"name": "r²SCAN+rVV10, from the harmonic vibrations at Γ and the Born charges, with the response to a field in r²SCAN", "program": "dft", "known_error": "In our tests of r²SCAN on 200 measured infrared and Raman lines of 41 crystals, half of the frequencies were within 1.6% and nine in ten within 7%, soft ones worst, but no intensity was compared with a measurement."}, "notes": ["By symmetry, the optical modes are A1g + Eg + 3T2g, seen in Raman spectra alone; 4T1u, seen in infrared spectra alone; and 2A2u + 2Eu + T1g + 2T2u, seen in neither.", "Only a few kinds of bond are examined in naming a mode's motion, so it may also stretch others.", "The lines are at their harmonic, transverse frequencies. Stability away from Γ wasn't calculated. Intensities are areas, averaged over directions and for a mole of the formula as it's written. A relative one has the largest as 100, and is null where symmetry forbids the line. Only the main shares of the kinetic energy are given.", "The remaining notes are on the crystal's structure and ground state.", "The gap in r²SCAN+rVV10 is typically 20 to 30% too narrow, by our tests."], "caution": "The crystal's structure or ground state is in some doubt; see the notes after the results.", "structure": {"origin_choice": 2, "cell": {"a": 13.28}, "sites": [["Ba", "32e", 0.2395, 0.2395, 0.2395], ["P", "16c", 0, 0, 0], ["S", "8b", 0.375, 0.375, 0.375]], "relaxed_in": "r²SCAN+rVV10", "starting_structure": "a calculated one from the Alexandria database"}, "values": {"infrared_active_lines": 4, "strongest_line_cm-1": 193, "its_intensity_km_per_mol": 1854, "total_intensity_km_per_mol": 2551, "highest_polar_longitudinal_frequency_cm-1": 254, "lines": [{"frequency_cm-1": 36, "symmetry": "T2u", "relative_intensity": null, "raman_active": false, "kinetic_energy": "Ba 83%, P 17%"}, {"frequency_cm-1": 53, "symmetry": "T1u", "relative_intensity": 1, "raman_active": false, "kinetic_energy": "Ba 80%"}, {"frequency_cm-1": 69, "symmetry": "T2g", "relative_intensity": null, "raman_active": true, "kinetic_energy": "Ba 90%"}, {"frequency_cm-1": 71, "symmetry": "T1g", "relative_intensity": null, "raman_active": false, "kinetic_energy": "Ba 100%"}, {"frequency_cm-1": 76, "symmetry": "Eg", "relative_intensity": null, "raman_active": true, "kinetic_energy": "Ba 100%"}, {"frequency_cm-1": 91, "symmetry": "Eu", "relative_intensity": null, "raman_active": false, "kinetic_energy": "Ba 94%"}, {"frequency_cm-1": 113, "symmetry": "T2g", "relative_intensity": null, "raman_active": true, "kinetic_energy": "Ba 100%"}, {"frequency_cm-1": 114, "symmetry": "A2u", "relative_intensity": null, "raman_active": false, "kinetic_energy": "Ba 97%"}, {"frequency_cm-1": 133, "symmetry": "A1g", "relative_intensity": null, "raman_active": true, "kinetic_energy": "Ba 100%"}, {"frequency_cm-1": 162, "symmetry": "T1u", "relative_intensity": 35, "raman_active": false, "kinetic_energy": "S 75%, Ba 22%", "motion": "stretches Ba–S"}, {"frequency_cm-1": 164, "symmetry": "T2u", "relative_intensity": null, "raman_active": false, "kinetic_energy": "P 83%, Ba 17%", "motion": "stretches Ba–P"}, {"frequency_cm-1": 173, "symmetry": "T2g", "relative_intensity": null, "raman_active": true, "kinetic_energy": "S 89%", "motion": "stretches Ba–S"}, {"frequency_cm-1": 176, "symmetry": "Eu", "relative_intensity": null, "raman_active": false, "kinetic_energy": "P 94%", "motion": "stretches Ba–P"}, {"frequency_cm-1": 193, "symmetry": "T1u", "relative_intensity": 100, "raman_active": false, "kinetic_energy": "P 89%", "motion": "stretches Ba–P"}, {"frequency_cm-1": 230, "symmetry": "T1u", "relative_intensity": 0, "raman_active": false, "kinetic_energy": "P 90%", "motion": "stretches Ba–P"}, {"frequency_cm-1": 245, "symmetry": "A2u", "relative_intensity": null, "raman_active": false, "kinetic_energy": "P 97%", "motion": "stretches Ba–P"}]}, "ground_state": {"method": "r²SCAN+rVV10", "program": "dft", "energy_above_hull_meV_per_atom": 153, "magnetic_order": "none"}, "notes_on_the_results": {"notes": ["The Born charges, as means over directions and each element's atoms, are 2.07 for Ba, −2.86 for P and −2.57 for S. A flat surface's strongest phonon polariton, at which the permittivity is −1, lies at 245 cm⁻¹.", "The remaining notes are on the crystal's structure and ground state.", "The crystal lies 153 meV per atom above another structure of this formula, one from our own calculations in space group I-42d."]}, "run_times": {"this_property": ["r²SCAN+rVV10 finite-difference Γ-point phonons with their ground state (14 atoms, 4×4×4 k-mesh): 54 s on 16 vCPUs (Intel Xeon).", "r²SCAN DFPT permittivity and Born charges with their ground state (14 atoms, 4×4×4 k-mesh, further k-points of its own for the field's response): 16 s on 16 vCPUs (AMD EPYC).", "Together these used 19 vCPU-minutes."]}}